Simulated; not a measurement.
{"material": "amorphous Sn₇₄Zn₁₇Ge₉ oxide", "nominal_atomic_percent": {"Ge": 3.18, "O": 64.66, "Sn": 26.15, "Zn": 6.01}, "how_its_cells_were_made": "The learned potential PET-MAD-S 1.6 cooled 6 melts of about 100 atoms (starting temperature 3200 to 3700 K) at 71 to 82 K/ps, with its pressure corrected to DFT's, to 45% of their starting temperature, and then to 300 K in a few ps. VASP, in r²SCAN+rVV10 without spin, then relaxed each glass's atoms and volume at 0 K. Springs kept the hot anions from pairing. So fast a quench leaves more disorder than a real glass has, and the composition may really crystallise or unmix.", "cell": "Number 2 of 6. One cell's values scatter about the glass's.", "atoms_in_the_cell": {"Ge": 3, "O": 64, "Sn": 26, "Zn": 6}, "structure": {"method": "A learned potential's quench, last relaxed in r²SCAN+rVV10 by our DFT code.", "cubic_cell_side_angstrom": 10.663, "positions_angstrom": {"Ge": [[2.26, 9.99, 9.92], [10.07, 3.94, 10.33], [7.14, 5.1, 7.74]], "O": [[8.71, 0.16, 3.69], [3.15, 4.99, 3.22], [0.06, 2.38, 9.43], [1.9, 2.52, 4.65], [5.81, 6.54, 7.87], [2.19, 1.22, 0.03], [0.18, 3.21, 1.2], [8.5, 3.75, 7.67], [1.48, 10.29, 4.98], [5.56, 5.94, 4.4], [9.12, 0.82, 0.92], [9.98, 2.85, 4.08], [6.02, 9.94, 3.23], [9.58, 5.32, 0.85], [5.49, 8.11, 10.62], [9.76, 1.82, 6.47], [6.87, 8.43, 5.65], [7.01, 1.65, 8.18], [0.26, 5.31, 3.08], [0.72, 0.46, 2.74], [7.87, 5.8, 9.2], [6.68, 0.31, 6.02], [7.91, 5.55, 6.22], [7.86, 2.83, 2.24], [1.7, 7.62, 3.14], [5.73, 4.43, 1.81], [0.18, 4.57, 5.96], [3.23, 2.82, 2.12], [0.37, 7.53, 10.39], [4.19, 0.73, 5.44], [8.45, 3.2, 10.16], [10.07, 8.62, 1.9], [4.17, 10.51, 10.28], [2.49, 9.11, 1.0], [8.52, 7.92, 7.78], [6.44, 9.53, 8.44], [3.52, 0.35, 2.63], [0.45, 10.21, 10.39], [7.18, 2.94, 5.31], [0.41, 7.09, 7.52], [8.06, 4.89, 3.79], [7.29, 9.88, 1.05], [1.98, 0.11, 8.28], [4.67, 3.33, 5.07], [0.05, 5.03, 9.06], [4.43, 7.23, 2.09], [3.94, 3.23, 10.38], [3.77, 8.72, 4.21], [8.92, 10.56, 8.79], [2.21, 5.94, 0.84], [4.21, 9.17, 6.76], [4.51, 5.7, 10.34], [7.5, 7.53, 2.79], [8.4, 7.9, 10.37], [2.39, 5.9, 5.49], [6.02, 1.54, 0.38], [3.1, 6.05, 8.15], [4.45, 1.61, 8.0], [2.88, 8.42, 9.24], [9.69, 9.84, 5.96], [2.41, 3.64, 7.89], [5.68, 1.92, 3.1], [9.37, 7.38, 4.57], [5.74, 3.97, 7.73]], "Sn": [[6.81, 7.67, 9.16], [1.4, 5.37, 7.37], [8.0, 9.77, 7.04], [9.26, 9.58, 0.23], [5.71, 2.1, 6.49], [6.07, 8.45, 1.86], [3.63, 6.75, 3.99], [3.68, 1.93, 3.94], [2.12, 9.6, 3.06], [5.34, 9.68, 5.16], [5.68, 0.55, 9.19], [3.48, 7.45, 0.21], [3.77, 4.62, 1.3], [4.09, 4.42, 8.77], [6.21, 3.88, 3.73], [7.33, 0.82, 2.35], [9.42, 4.07, 2.51], [9.75, 6.86, 9.09], [9.03, 3.66, 5.74], [4.01, 1.43, 0.91], [7.45, 6.75, 4.66], [8.98, 1.9, 8.49], [1.5, 4.43, 4.37], [0.4, 1.24, 0.92], [10.41, 0.77, 4.74], [0.46, 6.86, 1.63]], "Zn": [[3.99, 7.61, 7.64], [1.91, 1.97, 8.64], [2.7, 10.37, 6.56], [10.25, 7.97, 6.09], [8.97, 8.89, 3.44], [6.87, 3.38, 0.57]]}}, "density": {"method": "The volume that VASP's r²SCAN+rVV10 gave after the learned potential's quench.", "known_error": "It was 4% from the measured density (root mean square) in 45 oxide glasses and dense films.", "g_per_cm3": 6.47}, "thermal_conductivity": {"method": "Calculated by the harmonic theory of Allen and Feldman, in r²SCAN+rVV10 without spin, by our plane-wave PAW DFT code. That relaxed the cell's atoms again at its volume, to 0.003 eV/Å, and found its force constants by perturbation theory, at 500 eV and Γ. They were interpolated to 4×4×4 wavevectors, with the long-ranged forces of the Born charges. A mode's diffusivity sums its couplings to the others by the heat flux, and we gave that sum's delta function a Gaussian's standard deviation of 1.1 meV, which is four spacings of the lower half of the modes. The modes have Bose–Einstein statistics, and the structure is frozen at every temperature. Anharmonicity, the long free paths of sound waves, any electrons' heat and a film's interfaces are left out.", "known_error": "It usually reads low, and it failed its check on films. For about 55 bulk oxide glasses at room temperature, it gave a median 0.8 of the measured value, and 0.65 to 1.1 for eight in ten. About a quarter of those were measured as diffusivities, which we multiplied by our own heat capacities. For 19 oxide and nitride films the median was 0.8 too, but that range was 0.5 to 1.6, and it predicted the changes between one laboratory's films no better than assuming none. In–Zn and In–Ga–Zn oxides read 0.45 to 0.75, and no oxide of Hf or Zr could be checked. Other temperatures are nearly unchecked, and the cold values can be much lower still, as Si₃N₄'s was at 100 K.", "at_300_k_w_per_m_k": 0.823, "along_x_y_and_z_at_300_k_w_per_m_k": [0.775, 0.887, 0.809], "by_temperature_w_per_m_k": {"100 K": 0.429, "150 K": 0.581, "200 K": 0.691, "250 K": 0.768, "300 K": 0.823, "400 K": 0.892, "500 K": 0.929, "600 K": 0.951}}, "dielectric_response": {"method": "Perturbation theory in r²SCAN+rVV10 by our DFT code, on a shifted 2×2×2 mesh, with the ions' part from the harmonic modes at Γ. One soft mode can dominate that part in a cell.", "known_error": "These weren't themselves checked against measurements. In 356 oxide cells both constants were a median 2% above those of a method in VASP, whose static constant erred by about 25% against measured oxides. That one was 1.6 to 1.8 times too high for five of nine films with much La or Zr, and only 0.4 to 0.6 of the four highest measured constants, those of Nb₂O₅, SrTa₂O₆, LaLuO₃ and a bismuth borate.", "electronic_dielectric_constant": 4.29, "static_dielectric_constant": 14.1, "mean_born_charges_e": {"Ge": 3.84, "O": -2.06, "Sn": 4.14, "Zn": 2.17}}, "run_times": ["r²SCAN+rVV10 relaxation, perturbation theory with a field and Allen–Feldman sums in our DFT code (99 atoms): 589 s on 16 vCPUs (AMD EPYC)."]}